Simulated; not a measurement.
{"formula": "Ba2Pb", "space_group": "Pnma", "property": "spin–orbit splittings at the band edges", "method": {"name": "r²SCAN with spin–orbit coupling", "program": "dft", "known_error": "In our tests on 11 semiconductors with no atom heavier than tellurium, r²SCAN's split-off energies were typically 5% under the measured ones (in Carrier and Wei, arXiv:cond-mat/0403409), while its gaps are usually too narrow, and its spin splittings have had only one test against measurement (Sakano et al., arXiv:1205.3005)."}, "notes": ["The bands, and so the gap, were made self-consistent with spin–orbit coupling, with no atom moved.", "The crystal has an inversion, which with time reversal keeps every level twofold, so no band's spins are split.", "The remaining notes are on the crystal's structure and ground state.", "The ground state's two gaps alone don't show whether spin–orbit coupling has inverted the bands.", "Without spin–orbit coupling, the gap in r²SCAN of a compound of Pb, Bi or Po can be far wider than the real one, as it is in PbTe and Bi₂Te₃."], "caution": "Some of these results are doubtful; see the notes after them.", "structure": {"cell": {"a": 8.855, "b": 5.741, "c": 10.702}, "sites": [["Ba", "4c", 0.0184, 0.25, 0.1791], ["Ba", "4c", 0.1547, 0.25, 0.5806], ["Pb", "4c", 0.2491, 0.25, 0.8995]], "relaxed_in": "r²SCAN", "starting_structure": "a calculated one from the Materials Project"}, "values": {"r²SCAN_gap_without_the_coupling_eV": 0.26, "r²SCAN_gap_with_the_coupling_eV": 0.16, "valence_top_at": "Γ", "conduction_bottom_at": "Γ", "valence_spin_splitting_meV": 0, "valence_spin_splitting_coefficient_α_eV_Å": 0, "conduction_spin_splitting_meV": 0, "conduction_spin_splitting_coefficient_α_eV_Å": 0}, "ground_state": {"method": "r²SCAN", "program": "dft", "energy_above_hull_meV_per_atom": 0, "magnetic_order": "none"}, "notes_on_the_results": {"notes": ["In so narrow a gap the coupling may have inverted the bands, which this calculation doesn't check.", "Without the coupling, the valence edge at Γ has three levels within 395 meV. With it, the second pair of levels there lies 208 meV lower than the first, and the third 568 meV lower. The closest fit to one threefold level has a split-off energy of 374 meV. That doesn't count as a value, since levels so far apart may be unrelated, and fit by chance.", "Without the coupling, the conduction edge isn't a threefold level that lies clear of the other bands, so it gets no split-off energy."]}, "run_times": {"this_property": ["r²SCAN+SOC single point with band energies (12 atoms, 45 k-points, with a search for the band edges over many further k-points): 28 s on 16 vCPUs (AMD EPYC)."]}}